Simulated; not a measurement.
{"formula": "BaSr3Ag", "space_group": "P2_1/m", "property": "Bader charges", "method": {"name": "r²SCAN, with Bader's analysis of the density", "program": "our DFT code", "known_error": "In our tests on over 100 crystals, our DFT code's and VASP's mean charges of an element differed by 0.01 e in the median, and by about 0.3 e at most, in perchlorates, where our DFT code's match a calculation with all the electrons."}, "notes": ["Sites are numbered by element in the order of the structure's list, and are given only where an element's atoms differ by 0.05 e or more.", "A Bader charge is not an oxidation state: in a salt it's usually smaller, and in an alloy it also counts how the atoms share the space.", "Our own script averages the atoms' charges, and gives any maximum of the density on a bond between two like atoms of a non-metal or metalloid to those atoms.", "Electrons between the atoms, as in an electride, count as an atom's unless the density has a maximum there."], "caution": "The crystal's structure or ground state is in some doubt; see the notes after the results.", "values": {"mean_charges_e": {"Ba": 0.65, "Sr": 0.56, "Ag": -2.34}, "charges_of_unlike_sites_e": {"Sr1": 0.76, "Sr2": 0.46}, "mean_basin_volumes_Å3": {"Ba": 49.5, "Sr": 44.6, "Ag": 63.6}}, "structure": {"cell": {"a": 6.704, "b": 8.745, "c": 8.541, "beta": 99.38}, "sites": [["Ba", "2e", 0.0227, 0.25, 0.0878], ["Sr", "2e", 0.9219, 0.25, 0.5694], ["Sr", "4f", 0.4631, 0.0148, 0.7498], ["Ag", "2e", 0.3699, 0.25, 0.4541]], "relaxed_in": "r²SCAN", "starting_structure": "a calculated one from the Alexandria database"}, "ground_state": {"method": "r²SCAN", "program": "our DFT code", "energy_above_hull_meV_per_atom": 48, "magnetic_order": "none"}, "notes_on_the_results": {"notes": ["The remaining notes are on the crystal's structure and ground state.", "Started from a learned potential's guess instead, DFT relaxes the crystal into another form, with space group P2_1/m and 49.18 Å³ per atom, which is 6 meV per atom lower.", "Another structure of this formula, one from Alexandria in space group Cm, lies 36 meV per atom below the crystal."]}, "run_times": {"this_property": ["Our DFT code, r²SCAN single point with Bader charges (10 atoms, 180 k-points): 18 s on 16 vCPUs (Intel Xeon)."]}}